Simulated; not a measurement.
{"formula": "La3Ga5TaO14", "space_group": "P321", "property": "orbital make-up of the electronic states", "method": {"name": "r²SCAN, with Löwdin's projections of the states", "program": "our DFT code", "known_error": "In our tests on 61 crystals, our DFT code and VASP agreed within 0.05 eV on a centre and 1 point on a share nine times in ten, but another choice of orbitals often changes a share by 10 to 60% of itself, and typically moves a centre by 0.1 eV, or by 0.3 for an early metal's d and 0.7 for a metal's p."}, "notes": ["Our DFT code projects the states on free atoms' orbitals, made orthogonal by Löwdin's method, and our own script averages over energy, so counts and shares are approximate.", "A shell's centre is the mean energy of the middle 80% of its filled states, over all its element's atoms, and its marks are the means around their 10% and 90% points. Its count includes its share of the bonds, so a formally empty shell has one too.", "What a shell has below the lowest energy that is counted, as in the 2s bands of N, O and F, is left out, so its count can be short.", "Energies are from the Fermi level, and states are counted down to −12 eV, or −17 for Ga 4s. A shell may have gaps between its marks, so its centre is a mean and needn't be a level. Weight in a distant band can pull a mark far out, and the centre too.", "Densities of states are of both spins, and are converged to about 5%, except beside narrow peaks and in dips. Those at the Fermi level are averaged over about 0.1 eV, so beside a steep edge they take in its tail.", "The rest of the states lies in shells that aren't named, such as most elements' outer s, or in no orbital, as between the atoms. Most metals' empty p shells aren't projected on, so their neighbours' counts and shares take in part of that weight.", "The d shell of La is wide enough to take in part of the neighbours' states, so its weight in the filled states and at the Fermi level can be too high.", "The f shell of La is empty in the free atom, so its count is mixed in from other states, and its weight in the filled states and at the Fermi level depends much on the projection.", "These states are calculated without spin–orbit coupling, which would split Ta 5d."], "values": {"filled_shells": {"La 5d": {"electrons_per_atom": 1.1, "centre_eV": -7.05, "lower_mark_eV": -9.1, "upper_mark_eV": -5.6}, "La 4f": {"electrons_per_atom": 0.2, "centre_eV": -6.15, "lower_mark_eV": -8.4, "upper_mark_eV": -2.8}, "Ga 4s": {"electrons_per_atom": 0.5, "centre_eV": -9.75, "lower_mark_eV": -10.8, "upper_mark_eV": -5.5}, "Ga 4p": {"electrons_per_atom": 0.8, "centre_eV": -7.8, "lower_mark_eV": -9.1, "upper_mark_eV": -6.2}, "Ta 5d": {"electrons_per_atom": 2.4, "centre_eV": -7.23, "lower_mark_eV": -9.6, "upper_mark_eV": -0.6}, "O 2p": {"electrons_per_atom": 4.9, "centre_eV": -6.71, "lower_mark_eV": -9.2, "upper_mark_eV": -5.4}}, "states_at_the_fermi_level_per_eV_per_atom": 0.15, "mean_states_per_eV_per_atom_in_ranges_from_the_fermi_level": {"−1.5 to 0 eV": 0.03, "−0.3 to 0 eV": 0.07, "0 to 0.3 eV": 0.39, "0 to 1.5 eV": 1.52}, "shares_at_the_fermi_level_percent": {"Ta 5d": 53, "Ga 4s": 14, "O 2p": 10, "La 4f": 8, "La 5d": 4, "Ga 4p": 3, "the rest": 8}, "states_at_the_fermi_level_per_eV_per_atom_of_its_element": {"La 5d": 0.041, "La 4f": 0.093, "Ga 4s": 0.099, "Ga 4p": 0.024, "Ta 5d": 1.84, "O 2p": 0.025}}, "structure": {"cell": {"a": 8.243, "c": 5.227}, "sites": [["La", "3e", 0.4267, 0, 0], ["Ga", "2d", "1/3", "2/3", 0.4699], ["Ga", "3f", 0.7581, 0, 0.5], ["Ta", "1a", 0, 0, 0], ["O", "2d", "1/3", "2/3", 0.8168], ["O", "6g", 0.0773, 0.2198, 0.7622], ["O", "6g", 0.1453, 0.6875, 0.3058]], "relaxed_in": "r²SCAN", "starting_structure": "a calculated one from the Materials Project"}, "ground_state": {"method": "r²SCAN", "program": "our DFT code", "energy_above_hull_meV_per_atom": 71, "magnetic_order": "none"}, "notes_on_the_results": {"notes": ["Within 1.5 eV of the Fermi level the density of states, per eV and atom and averaged over about 0.1 eV, is highest (4.98) at +0.90 eV. It stays above half of that from +0.68 to +1.03 eV. Unaveraged, it is under 0.002, as in a gap or a very light band, from about −5.08 to −0.78 eV.", "The remaining notes are on the crystal's structure and ground state.", "The ground state's Fermi level lies about 0.8 eV above a gap of about 4.3 eV, with 1 electron between them for every 23 atoms.", "Spin–orbit coupling takes the ground state's density of states at the Fermi level from 0.15 to 0.10 per eV per atom."]}, "run_times": {"this_property": ["Our DFT code, r²SCAN single point with density of states (23 atoms, 175 k-points, 1,053-point k-mesh for the density of states): 57 s on 16 vCPUs (AMD EPYC)."]}}